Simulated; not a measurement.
{"formula": "Ag2Te", "space_group": "Pmmn", "property": "orbital make-up of the electronic states", "method": {"name": "r²SCAN, with Löwdin's projections of the states", "program": "our DFT code", "known_error": "In our tests on 61 crystals, our DFT code and VASP agreed within 0.05 eV on a centre and 1 point on a share nine times in ten, but another choice of orbitals often changes a share by 10 to 60% of itself, and typically moves a centre by 0.1 eV, or by 0.3 for an early metal's d and 0.7 for a metal's p."}, "notes": ["Our DFT code projects the states on free atoms' orbitals, made orthogonal by Löwdin's method, and our own script averages over energy, so counts and shares are approximate.", "A shell's centre is the mean energy of the middle 80% of its filled states, over all its element's atoms, and its marks are the means around their 10% and 90% points. Its count includes its share of the bonds, so a formally empty shell has one too.", "Energies are from the Fermi level, and states are counted down to −12 eV, or −17 for Te 5s and Te 5p. A shell may have gaps between its marks, so its centre is a mean and needn't be a level. Weight in a distant band can pull a mark far out, and the centre too.", "Densities of states are of both spins, and are converged to about 5%, except beside narrow peaks and in dips. Those at the Fermi level are averaged over about 0.1 eV, so beside a steep edge they take in its tail.", "The rest of the states lies in shells that aren't named, such as most elements' outer s, or in no orbital, as between the atoms. Most metals' empty p shells aren't projected on, so their neighbours' counts and shares take in part of that weight.", "These states are calculated without spin–orbit coupling, which would split Te 5p.", "The remaining notes are on the crystal's structure and ground state.", "The ground state's two gaps alone don't show whether spin–orbit coupling has inverted the bands.", "r²SCAN puts Cu's and Ag's filled d levels too high, so such a compound's gap is typically 0.6 to 1.1 eV too narrow, and can close."], "caution": "The crystal's structure or ground state is in some doubt; see the notes after the results.", "values": {"filled_shells": {"Ag 4d": {"electrons_per_atom": 9.9, "centre_eV": -4.67, "lower_mark_eV": -5.7, "upper_mark_eV": -3.4}, "Te 5s": {"electrons_per_atom": 1.9, "centre_eV": -11.9, "lower_mark_eV": -12.3, "upper_mark_eV": -7.4}, "Te 5p": {"electrons_per_atom": 4.8, "centre_eV": -3.34, "lower_mark_eV": -5.9, "upper_mark_eV": -1.0}}, "states_at_the_fermi_level_per_eV_per_atom": 0.006, "mean_states_per_eV_per_atom_in_ranges_from_the_fermi_level": {"−1.5 to 0 eV": 0.33, "−0.3 to 0 eV": 0.037, "0 to 0.3 eV": 0.003, "0 to 1.5 eV": 0.11}, "shares_at_the_fermi_level_percent": {"Te 5p": 76, "Ag 4d": 20, "Te 5s": 1, "the rest": 4}, "states_at_the_fermi_level_per_eV_per_atom_of_its_element": {"Ag 4d": 0.002, "Te 5s": 0.0, "Te 5p": 0.015}}, "structure": {"origin_choice": 2, "cell": {"a": 4.823, "b": 6.14, "c": 4.949}, "sites": [["Ag", "4e", 0.25, 0.5107, 0.1603], ["Te", "2a", 0.25, 0.25, 0.678]], "relaxed_in": "r²SCAN", "starting_structure": "a calculated one from the Alexandria database"}, "ground_state": {"method": "r²SCAN", "program": "our DFT code", "energy_above_hull_meV_per_atom": 15, "magnetic_order": "none"}, "notes_on_the_results": {"notes": ["Within 1.5 eV of the Fermi level the density of states, per eV and atom and averaged over about 0.1 eV, is highest (0.62) at −1.25 eV. Within 1.5 eV of the Fermi level it is lowest (0.002) at +0.10 eV.", "The remaining notes are on the crystal's structure and ground state.", "The crystal lies 15 meV per atom above another structure of this formula, one from our own calculations in space group P2_1/c.", "Another structure of this formula, a measured one (COD 2001429) in space group P2_1/c, lies 6 meV per atom below the crystal."]}, "run_times": {"this_property": ["Our DFT code, r²SCAN single point with density of states (6 atoms, 336 k-points, 2,002-point k-mesh for the density of states): 14 s on 16 vCPUs (AMD EPYC)."]}}